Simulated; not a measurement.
{"property": "formation energy and charge levels of a defect in a 2D semiconductor or insulator", "host": "monolayer HfSe₂ (1T)", "formula": "HfSe2", "defect": "an interstitial of C inside the layer", "symbol": "C_i", "series": ["Interstitials in monolayer HfSe₂, with what is put in changing", "Monolayers with C as an interstitial, with the host changing"], "method": "Plane-wave PAW DFT in our DFT code, on a free-standing monolayer that repeats only in its plane, with no symmetry and no vibrations. r²SCAN+rVV10 made 90 rough relaxations in a cell of 36 sites at one k-point, from different sites, remade bonds, random moves and net spins, and from the lowest neutral shapes among 120 relaxations in a learned potential. The search had no starts from the learned potential PET-MAD. In 3,051 other cases its starts gave a neutral form over 0.1 eV (4% of a typical gap) below the other first starts' in 1.0%, and such a form of another defect in 2.4%. That test covered only neutral states. r²SCAN+rVV10 relaxed the lowest few at each charge in the main cell of 108 sites at Γ, and HSE06, which has no dispersion here, relaxed the lowest few of those, and each charge's shape at the next. r²SCAN+rVV10 also tried HSE06's lowest. rev-vdW-DF2 relaxed only r²SCAN+rVV10's lowest, or failing that HSE06's. Each of these three functionals has its own lattice, which is held. Forces were brought under 0.025 eV/Å. The charges from −2 to +2 were tried. The screened hybrid is a single point on HSE06's structure. It is r²SCAN with a share of exact exchange that follows the sheet's calculated screening, from 8% at short range to 100% at long range. Spin–orbit coupling is only in the values that name it, which are single points with any moment along the normal. Each listed charge's lowest state in the main cell was tested by our DFT code's search for lower electronic states. A charged cell is corrected to a lone defect by our own form of the dielectric-slab correction (after Komsa and others, Phys. Rev. X 4, 031044), with r²SCAN+rVV10's static polarisabilities and the far atoms' potentials.", "lab_check_and_known_error": "This kind missed its lab check for levels, sites and ionisation energies, and passed it for the type of doping. The levels were measured by tunnelling in Mo and W dichalcogenides on substrates, while these sheets are free, and are themselves uncertain by 0.1 to 0.35 eV. With spin–orbit shifts added, HSE06's one-electron levels missed 21 measured depths by 0.30 eV on average (14% of the gap, against a mark of 10%), mostly by being shallower, and ordered 87% of clearly different pairs rightly. Its charge transition levels missed 12 by 0.29 eV (15%), the screened hybrid's by 0.27 (14%), and both ordered only 55% rightly. HSE06 had the measured type of doping in 24 of 26 cases, and the site, shape or spin in 10 of 14, some of them measured on thicker crystals, and two hosts' ionisation energies missed by 3% on average. Before doubtful measurements were set aside those were 25 of 29, 10 of 15 and, for three hosts, 6%. No formation energy was checked against a measurement. In r²SCAN+rVV10, and mostly in Mo and W dichalcogenides, a cell about twice as large moved formation energies and levels by 0.02 eV on average (under 1% of the mean energy or gap), though a shallow carrier's can move by 0.2. In that functional VASP repeated 49 formation energies to 0.02 eV on average (0.7% of their mean size), and 99 levels to under 0.01 eV (0.3% of the gap). In 59 cases from across this kind, a search with three times the starts found an HSE06 state that was over 0.1 eV lower (4% of a typical gap) at 10 of 195 charges, by up to 0.85 eV, though at none in a Mo or W dichalcogenide.", "definitions": "A defect counts as named while its guests stay near their sites and no other atom leaves its own by most of a bond. Other defects of the same atoms, such as swaps, weren't searched in full. Charge transition levels are thermodynamic, between the lowest shapes and spins found at each charge, and include the weakly screened energy of charging a sheet in vacuum. Of the band gaps, only the screened hybrid's and G₀W₀'s have that energy too, so a level just beyond another method's edge (a negative depth) can be inside a free sheet's gap. The screened hybrid's depths can be a few tenths of an eV too large, as its gap is mostly wider than G₀W₀'s and lacks spin–orbit coupling. A substrate or a dielectric would narrow the gap, and make donors and acceptors shallower. A carrier spreads over the cell if its mean weight on the outer half of the atoms is over 60% of that on all. A charge that is only such a carrier isn't counted, and a method that doesn't hold a charge has no value for its levels. A defect that is positive at mid-gap acts as a donor, and one that is negative as an acceptor, while a neutral one may still be a deep trap. There two charges are given where a level lies within 0.1 eV, and a neutral defect's spread carrier counts as given up. The screening length is 2π times the in-plane polarisability. One-electron levels are Kohn–Sham eigenvalues above that method's valence band, aligned by the far atoms with no charge correction. They're among the ten bands on either side of the last filled one, less those that spread over the cell. Without spin or spin–orbit coupling each holds two electrons. HSE06's solid reservoirs have r²SCAN+rVV10's cells, which are scaled to its own minimum unless they hold layers, chains or molecules. In a limit that is rich in one of the host's elements, the monolayer sets the other's, and no further compound is considered. A method in which the monolayer is unstable against its elements has no such limits. Heights count from the bent sheet, and nearest atoms are in Å from the defect's middle, with z along the normal. Moments are Hirshfeld's. A small v is a vacancy.", "notes": ["In r²SCAN+rVV10 neutral C_i is metastable, since the same atoms are lower as another defect, which is described at the end. No barrier between them was calculated, and no other neutral value is of that form.", "C_i(+2) is counted, in r²SCAN+rVV10 and the runs that start from it, with another shape. There: One C lies 1.09 Å from the sheet's middle plane, in a hollow, with 2 Se at 1.88 Å and 1 Hf at 2.13 Å. Of the host's atoms, these have drawn apart: Hf–Se from 2.67 to 3.42 Å (×2). The sheet bends by 0.3 Å across the cell.", "At the charge -2, HSE06 didn't hold a further electron at the defect, though a run held it with the same atoms as another defect.", "In HSE06 the charge +2 is stable over less than 0.15 eV, which is within the method's error."], "host_values": {"lattice_constants_Å": {"HSE06": [3.771], "r²SCAN+rVV10": [3.755], "rev-vdW-DF2": [3.75]}, "bonds_in_HSE06_Å": {"Hf–Se": [2.68]}, "band_gap_eV": {"HSE06": 1.36, "screened hybrid": 2.06, "r²SCAN+rVV10": 0.95, "rev-vdW-DF2": 0.57, "r²SCAN+rVV10 with spin–orbit coupling": 0.78, "G₀W₀ from r²SCAN, on HSE06's structure": 2.03}, "valence_band_from_the_vacuum_eV": {"HSE06": -6.14, "screened hybrid": -6.49, "r²SCAN+rVV10": -5.9, "rev-vdW-DF2": -5.69, "r²SCAN+rVV10 with spin–orbit coupling": -5.71}, "static_screening_length_in_r²SCAN+rVV10_Å": 133.8, "formation_energy_eV_per_formula_unit": {"HSE06": -4.65, "r²SCAN+rVV10": -4.4, "rev-vdW-DF2": -3.82}}, "formation_energy_when_neutral_eV": {"caution": "Some of these results are doubtful; see the notes after them.", "from graphite": {"HSE06": 3.79, "r²SCAN+rVV10": 3.76, "rev-vdW-DF2": 3.43}, "notes_on_the_results": {"caution": ["At the charge 0 the same atoms were 0.1 eV lower as another defect, in r²SCAN+rVV10, which isn't counted."]}}, "energy_released_as_the_free_neutral_atom_joins_the_sheet_eV": {"HSE06": 3.9, "r²SCAN+rVV10": 3.95, "rev-vdW-DF2": 4.39}, "charge_with_the_Fermi_level_at_mid_gap": {"HSE06": "0", "screened hybrid": "0", "r²SCAN+rVV10": "0", "rev-vdW-DF2": "0"}, "charges_stable_within_the_gap": {"HSE06": [2, 0], "screened hybrid": [2, 0]}, "charge_transition_levels": [{"transition": "(+2/+1)", "caution": "Some of these results are doubtful; see the notes after them.", "from_the_vacuum_eV": {"HSE06": -5.71, "screened hybrid": -5.8, "r²SCAN+rVV10": -5.86}, "above_the_valence_band_eV": {"HSE06": 0.43, "screened hybrid": 0.69, "r²SCAN+rVV10": 0.04}, "below_the_conduction_band_eV": {"HSE06": 0.93, "screened hybrid": 1.36, "r²SCAN+rVV10": 0.91}, "notes_on_the_results": {"caution": ["At the charge +2, r²SCAN+rVV10 has another shape or spin than HSE06, and rev-vdW-DF2 starts from that. At the charge +1 the carrier is lower when spread over the cell in HSE06 and r²SCAN+rVV10, where a higher state that holds it is counted. At the charge +1 the same atoms were 0.2 eV lower as another defect, in r²SCAN+rVV10's rough search, which isn't counted. In HSE06 the charge +1 is never the lowest (negative U)."]}}, {"transition": "(+1/0)", "caution": "Some of these results are doubtful; see the notes after them.", "from_the_vacuum_eV": {"HSE06": -6.56, "screened hybrid": -6.61, "r²SCAN+rVV10": -6.44}, "above_the_valence_band_eV": {"HSE06": -0.43, "screened hybrid": -0.11, "r²SCAN+rVV10": -0.54}, "below_the_conduction_band_eV": {"HSE06": 1.79, "screened hybrid": 2.17, "r²SCAN+rVV10": 1.5}, "notes_on_the_results": {"caution": ["The defect overlaps its images, so this value depends on the cell's size. In r²SCAN+rVV10 it moves by -0.13 eV from Γ to the zone's boundary. At the charge +1 the carrier is lower when spread over the cell in HSE06 and r²SCAN+rVV10, where a higher state that holds it is counted. At the charge +1 the same atoms were 0.2 eV lower as another defect, in r²SCAN+rVV10's rough search, which isn't counted. At the charge 0 the same atoms were 0.1 eV lower as another defect, in r²SCAN+rVV10, which isn't counted. In HSE06 the charge +1 is never the lowest (negative U)."]}}, {"transition": "(0/-1)", "caution": "Some of these results are doubtful; see the notes after them.", "from_the_vacuum_eV": {"HSE06": -4.23, "screened hybrid": -4.24}, "above_the_valence_band_eV": {"HSE06": 1.91, "screened hybrid": 2.25}, "below_the_conduction_band_eV": {"HSE06": -0.55, "screened hybrid": -0.2}, "notes_on_the_results": {"caution": ["At the charge 0 the same atoms were 0.1 eV lower as another defect, in r²SCAN+rVV10, which isn't counted. At the charge -1 the same atoms were 1.5 eV lower as another defect, in HSE06, which isn't counted."]}}, {"transition": "(+2/0)", "caution": "Some of these results are doubtful; see the notes after them.", "from_the_vacuum_eV": {"HSE06": -6.13, "screened hybrid": -6.21, "r²SCAN+rVV10": -6.15, "rev-vdW-DF2": -6.12, "r²SCAN+rVV10 with spin–orbit coupling": -6.14}, "above_the_valence_band_eV": {"HSE06": 0.0, "screened hybrid": 0.29, "r²SCAN+rVV10": -0.25, "rev-vdW-DF2": -0.43, "r²SCAN+rVV10 with spin–orbit coupling": -0.43}, "below_the_conduction_band_eV": {"HSE06": 1.36, "screened hybrid": 1.77, "r²SCAN+rVV10": 1.21, "rev-vdW-DF2": 1.0, "r²SCAN+rVV10 with spin–orbit coupling": 1.21}, "notes_on_the_results": {"caution": ["At the charge +2, r²SCAN+rVV10 has another shape or spin than HSE06, and rev-vdW-DF2 starts from that. At the charge 0 the same atoms were 0.1 eV lower as another defect, in r²SCAN+rVV10, which isn't counted."]}}], "agreement_of_the_methods": "HSE06, r²SCAN+rVV10 and rev-vdW-DF2 agree on the sign of the formation energy from the elements, and span 0.36 eV, or 9% of the largest. HSE06, screened hybrid, r²SCAN+rVV10 and rev-vdW-DF2 agree on its charge at mid-gap. From the vacuum, the 3 functionals' (+2/+1) levels span 0.15 eV, or 11% of HSE06's gap. From the vacuum, the 3 functionals' (+1/0) levels span 0.17 eV, or 12% of HSE06's gap. From the vacuum, the 2 functionals' (0/-1) levels span 0.01 eV, or 1% of HSE06's gap. From the vacuum, the 4 functionals' (+2/0) levels span 0.09 eV, or 7% of HSE06's gap.", "states": [{"charge": 2, "method": "HSE06", "net_spin_μB": 0, "structure": "One C lies 0.61 Å from the sheet's middle plane, in a hollow, with 3 Se at 1.95 (×2) and 2.09 Å and 1 Hf at 2.13 Å. Of the host's atoms, these have drawn apart: Hf–Se from 2.68 to 3.38 Å and Hf–Se from 2.68 to 3.39 Å. The sheet bends by 0.3 Å across the cell.", "Bader_charges_e": ["C -0.85"], "one_electron_levels_in_the_gap_eV": {"HSE06": [], "r²SCAN+rVV10 with spin–orbit coupling": ["0.64 (×2): empty"]}, "charge_correction_eV": 1.79, "nearest_atoms": ["C 0.00 0.00 -0.46", "Se 0.75 -1.50 -1.46", "Se -0.92 1.39 -1.46", "Se -0.93 -0.54 1.32", "Hf 1.38 0.80 0.95", "Hf -1.09 -2.92 -0.09", "Hf -3.08 0.52 -0.09", "Se 2.74 1.58 -1.08", "Se -2.93 -1.69 -1.58", "Se 3.07 -0.76 2.00", "Se 0.87 3.05 2.00", "Hf 2.85 -2.79 0.19", "Hf -1.00 3.87 0.19"], "next_states_found": [{"higher_by_eV": {"HSE06": 0.05}, "net_spin_μB": 0, "structure": "One C lies 1.08 Å from the sheet's middle plane, in a hollow, with 2 Se at 1.87 Å and 1 Hf at 2.14 Å. Of the host's atoms, these have drawn apart: Hf–Se from 2.68 to 3.42 Å (×2). The sheet bends by 0.3 Å across the cell."}, {"higher_by_eV": {"HSE06": 0.8}, "net_spin_μB": 0, "structure": "One C lies 1.22 Å from the sheet's middle plane, bridging two atoms, with 2 Se at 1.87 Å and 3 Hf at 2.38, 2.48 and 2.60 Å. Of the host's atoms, these have drawn together: Hf–Hf from 3.77 to 3.34 Å. Of the host's atoms, these have drawn apart: Hf–Se from 2.68 to 3.33 Å and Hf–Se from 2.68 to 3.43 Å. The sheet bends by 0.2 Å across the cell."}]}, {"charge": 1, "method": "HSE06", "net_spin_μB": 1, "structure": "One C lies 1.10 Å from the sheet's middle plane, bridging two atoms, with 2 Se at 1.91 Å and 3 Hf at 2.29, 2.41 and 2.45 Å. Of the host's atoms, these have drawn together: Hf–Hf from 3.77 to 3.29 Å. Of the host's atoms, these have drawn apart: Hf–Se from 2.68 to 3.19 Å and Hf–Se from 2.68 to 3.23 Å. The sheet bends by 0.2 Å across the cell.", "largest_moments_μB": ["C 0.27", "Se 0.15", "Se 0.14", "Hf 0.12"], "Bader_charges_e": ["C -1.13"], "one_electron_levels_in_the_gap_eV": {"HSE06": ["0.71: down, empty, 53% on Se, 25% on Hf, 23% on C"]}, "charge_correction_eV": 0.46, "nearest_atoms": ["C 0.00 0.00 -1.06", "Se 1.37 -1.14 -1.76", "Se -0.29 1.75 -1.77", "Hf 1.51 0.85 0.44", "Hf -2.12 0.65 -0.12", "Hf -0.49 -2.21 -0.11", "Se -0.53 -0.33 1.84", "Se -2.54 -1.49 -1.67", "Se 3.26 1.86 -1.30"], "next_states_found": [{"higher_by_eV": {"HSE06": 0.42}, "net_spin_μB": 1, "structure": "One C lies 0.62 Å from the sheet's middle plane, in a hollow, with 3 Se at 1.95 (×2) and 2.08 Å and 1 Hf at 2.13 Å. Of the host's atoms, these have drawn apart: Hf–Se from 2.68 to 3.37 Å and Hf–Se from 2.68 to 3.38 Å. The sheet bends by 0.3 Å across the cell."}]}, {"charge": 0, "method": "HSE06", "net_spin_μB": 0, "structure": "One C lies 0.25 Å from the sheet's middle plane, with 2 Se at 1.98 Å and 3 Hf at 2.20 (×2) and 2.27 Å.", "Bader_charges_e": ["C -1.28"], "one_electron_levels_in_the_gap_eV": {"HSE06": [], "r²SCAN+rVV10 with spin–orbit coupling": []}, "nearest_atoms": ["C 0.00 0.00 -0.27", "Se -0.24 0.14 1.70", "Se 1.41 -0.81 -1.41", "Hf 1.51 1.57 -0.03", "Hf -0.61 -2.10 -0.04", "Hf -1.96 1.13 -0.26", "Se -0.30 2.65 -1.73", "Se -2.45 -1.07 -1.73", "Se 1.38 -3.05 1.57", "Se 3.34 0.33 1.57", "Hf 3.42 -1.97 0.22"], "next_states_found": [{"higher_by_eV": {"HSE06": 0.46}, "net_spin_μB": 0, "structure": "One C lies 0.94 Å from the sheet's middle plane, in a hollow, with 2 Se at 1.97 Å and 3 Hf at 2.11 and 2.42 (×2) Å. Of the host's atoms, these have drawn together: Hf–Hf from 3.77 to 3.25 Å. The sheet bends by 0.2 Å across the cell."}]}, {"charge": -1, "method": "HSE06", "net_spin_μB": 1, "structure": "One C lies 0.95 Å from the sheet's middle plane, in a hollow, with 2 Se at 1.96 Å and 3 Hf at 2.11, 2.38 and 2.40 Å. Of the host's atoms, these have drawn together: Hf–Hf from 3.77 to 3.15 Å. The sheet bends by 0.2 Å across the cell.", "largest_moments_μB": ["Hf 0.23", "Hf 0.23", "Hf 0.06"], "Bader_charges_e": ["C -1.19"], "one_electron_levels_in_the_gap_eV": {"HSE06": ["1.04: up, filled, 63% on Hf, 35% on Se"]}, "charge_correction_eV": 0.43, "nearest_atoms": ["C 0.00 0.00 -0.87", "Se 1.32 -1.22 -1.66", "Se -0.39 1.76 -1.67", "Hf 1.39 0.80 0.50", "Hf -2.17 0.55 -0.06", "Hf -0.60 -2.18 -0.06", "Se -0.56 -0.34 1.96", "Se -2.61 -1.51 -1.73", "Se 3.22 1.85 -1.27"]}], "lowest_neutral_shapes_of_the_search": [{"method": "r²SCAN+rVV10, roughly, in the small cell", "above_the_lowest_eV": 0.0, "net_spin_μB": 0, "structure": "One Se lies 0.79 Å outwards and 0.85 Å sideways from a site of Se, with 1 C at 1.80 Å and 2 Hf at 2.75 and 3.00 Å. From it, that site's other neighbours are 1 Hf at 3.84 Å. One C lies 0.66 Å inwards and 0.25 Å sideways from a site of Se, with 1 Se at 1.80 Å and 3 Hf at 2.13, 2.28 and 2.31 Å."}, {"method": "r²SCAN+rVV10, roughly, in the small cell", "above_the_lowest_eV": 0.01, "net_spin_μB": 0, "structure": "One C lies 0.23 Å from the sheet's middle plane, in a hollow, with 2 Se at 1.99 and 2.01 Å and 3 Hf at 2.18, 2.20 and 2.27 Å."}, {"method": "r²SCAN+rVV10, roughly, in the small cell", "above_the_lowest_eV": 0.43, "net_spin_μB": 0, "structure": "One C lies 0.93 Å from the sheet's middle plane, in a hollow, with 2 Se at 2.00 Å and 3 Hf at 2.11 and 2.40 (×2) Å. Of the host's atoms, these have drawn together: Hf–Hf from 3.75 to 3.28 Å."}], "the_same_neutral_atoms_as_another_defect": {"lower_by_eV": {"HSE06": -0.04, "r²SCAN+rVV10": 0.11}, "method": "HSE06", "net_spin_μB": 2, "structure": "One Se lies 1.17 Å outwards from a site of Se, with 1 C at 1.79 Å and 3 Hf at 3.42 and 3.45 (×2) Å. One C lies 0.61 Å inwards from a site of Se, with 1 Se at 1.79 Å and 3 Hf at 2.29 Å."}, "run_times": ["r²SCAN+rVV10 single point in our DFT code (36 atoms): 17 s on 4 vCPUs (AMD EPYC).", "r²SCAN+rVV10 rough relaxations of the search, up to eight in turn, in our DFT code, 18 runs (37 atoms): 137 to 2,306 s each on 4 vCPUs (AMD EPYC, AMD EPYC 9755).", "relaxations with a learned potential, and not DFT (37 atoms): 9 s on one shared H100.", "r²SCAN+rVV10 single point in our DFT code, 5 runs (108 to 109 atoms): 53 to 248 s each on 16 vCPUs (AMD EPYC, AMD EPYC 9755, Intel Xeon 6975P-C).", "r²SCAN+rVV10 relaxation in our DFT code, 11 runs (109 atoms): 263 to 1,090 s each on 16 vCPUs (AMD EPYC 9755, Intel Xeon 6975P-C).", "HSE06 single point in our DFT code (108 atoms): 14 s on one H200.", "HSE06 relaxation in our DFT code, 14 runs (109 atoms): 15 to 75 s each on one H100.", "r²SCAN+rVV10 search for a lower electronic state in our DFT code, 5 runs (109 atoms): 490 to 895 s each on 16 vCPUs (AMD EPYC 9755, Intel Xeon 6975P-C).", "HSE06 search for a lower electronic state in our DFT code, 6 runs (109 atoms): 44 to 61 s each on one H100.", "screened hybrid single point in our DFT code (108 atoms): 35 s on one H200.", "screened hybrid single point with a search for a lower electronic state in our DFT code, 4 runs (109 atoms): 65 to 155 s each on one H100.", "rev-vdW-DF2 single point in our DFT code (108 atoms): 38 s on 16 vCPUs (AMD EPYC).", "rev-vdW-DF2 relaxation with a search for a lower electronic state in our DFT code, 4 runs (109 atoms): 217 to 579 s each on 16 vCPUs (AMD EPYC 9755, Intel Xeon 6975P-C).", "r²SCAN+rVV10 spin–orbit single point in our DFT code (108 atoms): 21 s on one H100.", "r²SCAN+rVV10 spin–orbit single point with a search for a lower electronic state in our DFT code, 3 runs (109 atoms): 30 to 49 s each on one H100."]}